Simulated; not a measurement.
{"formula": "CrMnPtZn", "space_group": "F-43m", "property": "Bader charges", "method": {"name": "r²SCAN, with Bader's analysis of the density", "program": "our DFT code", "known_error": "In our tests on over 100 crystals, our DFT code's and VASP's mean charges of an element differed by 0.01 e in the median, and by about 0.3 e at most, in perchlorates, where our DFT code's match a calculation with all the electrons."}, "notes": ["A Bader charge is not an oxidation state: in a salt it's usually smaller, and in an alloy it also counts how the atoms share the space.", "Our own script averages the atoms' charges, and gives any maximum of the density on a bond between two like atoms of a non-metal or metalloid to those atoms.", "Electrons between the atoms, as in an electride, count as an atom's unless the density has a maximum there.", "The values leave out spin–orbit coupling.", "The remaining notes are on the crystal's structure and ground state.", "r²SCAN puts the magnetic metals Cr, Fe and Co too low in energy beside many of their compounds, so one that has been made can seem unstable, most of all where that element is among its competing phases.", "r²SCAN can give a metal moments that are too large, or that the real one lacks, and can choose the wrong order."], "values": {"mean_charges_e": {"Cr": 0.68, "Mn": 0.62, "Pt": -1.5, "Zn": 0.2}, "mean_basin_volumes_Å3": {"Cr": 11.9, "Mn": 11.4, "Pt": 21.6, "Zn": 12.0}}, "structure": {"cell": {"a": 6.106}, "sites": [["Cr", "4a", 0, 0, 0], ["Mn", "4c", 0.25, 0.25, 0.25], ["Pt", "4b", 0.5, 0.5, 0.5], ["Zn", "4d", 0.75, 0.75, 0.75]], "relaxed_in": "r²SCAN", "starting_structure": "a calculated one from the Alexandria database"}, "ground_state": {"method": "r²SCAN", "program": "our DFT code", "energy_above_hull_meV_per_atom": 34, "magnetic_order": "ferrimagnetic"}, "run_times": {"this_property": ["Our DFT code, r²SCAN single point with Bader charges (4 atoms, 16×16×16 k-mesh, spin-polarised): 67 s on 4 vCPUs (Intel Xeon)."]}}